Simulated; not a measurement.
{"formula": "Ce5C6Br3", "space_group": "C2/m", "property": "relaxed structure and formation energy", "method": {"name": "r²SCAN", "program": "dft", "known_error": "On compounds other than oxides and halides in our tests, it missed measured formation enthalpies by 0.06 eV per atom and volumes by 1.6% on average. Its competing phases and elements may have used any of our builds. Put on one zero, their energies agreed within 0.13 meV per atom in nine of ten, but about one magnetic run in fifty ended in another state."}, "notes": ["A learned potential took the relaxation's first steps, and DFT finished it. No distortion of lower symmetry was looked for, except any that an order of spins or orbitals brings, so the crystal may be unstable against one.", "The hull is built from a list of measured and predicted phases of these elements, in the same method. Most of those were relaxed by a learned potential and then loosely by DFT, which in a few left the potential's cell as it was.", "The states at the Fermi level are averaged over about 0.1 eV.", "A label such as Ce1 counts that element's sites, in the structure's order.", "r²SCAN leaves the 4f electron of trivalent Ce at the Fermi level, which can make an insulator a metal. A partly filled 4f shell has several states in r²SCAN, and a calculation can end in one that is up to 0.1 eV per atom above the lowest.", "r²SCAN can give a metal moments that are too large, or that the real one lacks, and can choose the wrong order.", "The moment on Ce is the spin alone, without the orbital moment, which opposes the spin and is usually larger."], "caution": "Some of these results are doubtful; see the notes after them.", "structure": {"cell": {"a": 22.606, "b": 3.906, "c": 16.472, "beta": 124.15}, "sites": [["Ce", "4i", 0.0001, 0, 0.3966], ["Ce", "4i", 0.0022, 0, 0.8985], ["Ce", "4i", 0.33, 0, 0.6191], ["Ce", "4i", 0.3344, 0, 0.4004], ["Ce", "4i", 0.3384, 0, 0.8518], ["C", "4i", 0.1281, 0, 0.2308], ["C", "4i", 0.1297, 0, 0.4673], ["C", "4i", 0.1983, 0, 0.2858], ["C", "4i", 0.2002, 0, 0.5169], ["C", "4i", 0.4644, 0, 0.4803], ["C", "4i", 0.4641, 0, 0.9649], ["Br", "4i", 0.1691, 0, 0.0137], ["Br", "4i", 0.1695, 0, 0.7489], ["Br", "4i", 0.4847, 0, 0.2383]], "relaxed_in": "r²SCAN", "before_relaxation": {"source": "a calculated one from the Materials Project", "space_group": "C2/m", "cell": {"a": 22.267, "b": 3.781, "c": 16.354, "beta": 123.71}, "sites": [["Ce", "4i", 0.0003, 0, 0.395], ["Ce", "4i", 0.0019, 0, 0.8967], ["Ce", "4i", 0.3301, 0, 0.6211], ["Ce", "4i", 0.3334, 0, 0.3991], ["Ce", "4i", 0.3388, 0, 0.8537], ["C", "4i", 0.1269, 0, 0.2264], ["C", "4i", 0.1284, 0, 0.4668], ["C", "4i", 0.199, 0, 0.286], ["C", "4i", 0.2003, 0, 0.516], ["C", "4i", 0.4632, 0, 0.4755], ["C", "4i", 0.463, 0, 0.9677], ["Br", "4i", 0.1691, 0, 0.0093], ["Br", "4i", 0.1694, 0, 0.7503], ["Br", "4i", 0.4851, 0, 0.2392]]}}, "values": {"formation_energy_eV_per_atom": -0.979, "energy_above_hull_meV_per_atom": 25, "cohesive_energy_eV_per_atom": 5.95, "band_gap_eV": 0.0, "states_at_fermi_level_per_eV_per_atom": 0.47, "unenhanced_sommerfeld_coefficient_mJ_per_K2_per_mol_of_atoms": 1.11, "density_g_per_cm3": 5.59, "volume_Å3_per_atom": 21.49, "magnetic_order": "antiferromagnetic", "kind_of_order_is_decided_in_this_method": false, "net_moment_μB_per_formula_unit": 0.0, "dimensions_of_bonding": 3, "is_polar": false, "nearest_neighbours_Å": {"C–C": 1.31, "Ce–C": 2.37, "Ce–Br": 3.03}, "neighbours": {"Ce1 and Ce2": "5 C at 2.47 to 2.76 Å, 3 Br at 3.12 to 3.18 Å and 1 Ce at 3.40 to 3.41 Å", "Ce3": "9 C (1 at 2.43 and 8 at 2.75 to 2.86 Å) and 1 Br at 3.47 Å", "Ce4": "6 C at 2.46 to 2.73 Å and 2 Br at 3.10 Å", "Ce5": "5 C (1 at 2.37, 2 at 2.72 and 2 at 2.74 Å) and 3 Br (2 at 3.03 and 1 at 3.19 Å)", "C1, C2, C3, C5 and C6": "1 C at 1.31 to 1.37 Å and 5 Ce at 2.37 to 2.86 Å", "C4": "1 C at 1.32 Å and 5 Ce (1 at 2.43, 2 at 2.73 and 2 at 2.75 Å)", "Br1": "3 Ce (2 at 3.03 and 1 at 3.13 Å)", "Br2": "4 Ce (2 at 3.10, 1 at 3.18 and 1 at 3.19 Å)", "Br3": "5 Ce (4 at 3.12 and 1 at 3.47 Å)"}, "lowest_mixture_of_other_formulas": [{"formula": "Ce2C2Br", "space_group": "C2/c", "share_of_atoms": 0.714, "formation_energy_eV_per_atom": -1.017, "structure_is_by_analogy": true}, {"formula": "Ce3C2Br3", "space_group": "C222_1", "share_of_atoms": 0.191, "formation_energy_eV_per_atom": -1.455, "structure_is_from": "the Materials Project"}, {"formula": "C", "share_of_atoms": 0.095}], "energy_above_that_mixture_meV_per_atom": 25}, "notes_on_the_results": {"notes": ["One structure of this formula that might lie lower, Ce₅C₆Br₃ (from the Materials Project, a second form in space group C2/m, with 28 atoms in its primitive cell), went uncalculated, so the energy above the hull may be too low.", "Through its 5 to 9 C and 1 to 3 Br, each Ce shares faces with 3 to 4 Ce, edges with 8 to 12 Ce, and corners with 0 to 3 Ce.", "The formation energy is relative to fcc Ce, graphite and solid Br₂.", "No other structure of this formula was found to lie lower.", "The magnetic order is undecided, since the lowest states are too close to rank with confidence.", "In its magnetic order, a distortion shifts atoms by up to 0.03 Å, which is averaged out in the structure that is given."]}, "run_times": {"relaxation_and_ground_state": ["The learned potential PET-MAD, first guess at the structure, which DFT may not use (28 atoms): 19 s on 4 vCPUs (AMD EPYC).", "r²SCAN single point, 47 runs (28 atoms): from 52 s (80 k-points, light settings) to 38 min (80 k-points, spin-polarised, light settings) on 16 vCPUs (AMD EPYC), summing to 14 h.", "r²SCAN single point, 23 runs (spin-polarised): from 31 min (28 atoms, 180 k-points) to 79 min (56 atoms, 40 k-points, light settings) on 32 vCPUs, summing to 21 h.", "r²SCAN relaxation, with its SCF unconverged, 8 runs (spin-polarised): from 6.8 min (28 atoms, 80 k-points) to 27 min (28 atoms, 240 k-points) on 16 vCPUs (AMD EPYC), summing to 2.1 h.", "r²SCAN relaxation, 7 runs (spin-polarised): from 44 min (28 atoms, 80 k-points, 9 steps) to 3.6 h (56 atoms, 40 k-points, 8 steps) on 32 vCPUs, summing to 12 h.", "r²SCAN relaxation (28 atoms, 80 k-points, 12 steps): 7.0 min on 16 vCPUs (AMD EPYC).", "r²SCAN single point, with its SCF unconverged, 24 runs (spin-polarised): from 7.5 min to 77 min (both of those: 56 atoms, 40 k-points, light settings) on 16 vCPUs (AMD EPYC), summing to 8.9 h.", "r²SCAN single point, 2 runs (56 atoms, spin-polarised): 2.3 min (40 k-points, light settings) and 7.5 min (120 k-points) on 16 vCPUs (AMD EPYC).", "r²SCAN relaxation, unfinished (28 atoms, 240 k-points, spin-polarised): 5.0 h on 32 vCPUs (AMD EPYC).", "r²SCAN single point with band energies (56 atoms, 120 k-points, bands at 128 k-points, spin-polarised): 7.8 min on 16 vCPUs (AMD EPYC).", "Together these used 1615 vCPU-hours."]}}